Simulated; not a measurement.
{"series": "Co adatoms at steps of Cu", "what_changes": "the step", "about": "These values are gathered from the members' own records, and the series may have further members that aren't given here. A pair of members is compared in the methods that have both. The methods disagree on it if two put it in opposite orders, each by more than any stated margin, and it's otherwise too close to tell if one is within that margin. Signs are counted likewise. A percentage is null where the mean size is within the margin. Agreement between methods doesn't show that they're right.", "quantities": [{"quantity": "barrier for hopping along the step's foot, in eV", "methods_and_checks": ["Plane-wave PAW in the DFT code. Sites and paths were searched on a learned potential that was corrected to each member's first method, and were converged in every semilocal one, while any hybrid's values are single points. The steps lie only four to six rows apart, and wider terraces weren't tried. That, the slab's thinness and its k-mesh can each move a small value by a large part of itself. A barrier for hopping is the highest saddle on the lowest route that was found from the adatom's lowest site to a copy of it, less that site's energy. Against 5 measured barriers along steps, r²SCAN+rVV10's median error is 35% (0.27 eV), and against 10 measured Ehrlich–Schwoebel barriers it is 0.15 eV (120% of their mean size), with 0.68 eV the worst. PBEsol's are 39% and 136%, and RPBE's 30% and 98%. Always guessing the median measured value would err by 18% and 0.05 eV (44%), so both miss our marks. It was noticed afterwards that one measured descent probably counts from a trap at the step's brink. Counted so, r²SCAN+rVV10's median error falls to 0.10 eV (85%), which still misses. Real steps have kinks, at which descent can be easier."], "members": [{"member": "a B step (with a triangular microfacet) of Cu(111)", "r²SCAN+rVV10": 0.351, "PBEsol": 0.353, "RPBE": 0.31}, {"member": "a close-packed step of Cu(100)", "r²SCAN+rVV10": 0.385, "PBEsol": 0.45, "RPBE": 0.349}, {"member": "an A step (with a square microfacet) of Cu(111)", "r²SCAN+rVV10": 0.335, "PBEsol": 0.428, "RPBE": 0.33}], "agreement": {"margin": 0.02, "all methods": {"on_each_member's_sign": {"agree": 3, "disagree": 0}, "on_each_pair's_order": {"agree": 1, "disagree": 0, "too_close_to_tell": 2}}, "PBEsol against r²SCAN+rVV10": {"on_each_member's_sign": {"agree": 3, "disagree": 0}, "on_each_pair's_order": {"agree": 2, "disagree": 0, "too_close_to_tell": 1}, "mean_difference": 0.0533, "mean_absolute_difference_as_percent_of_the_mean_size": 14.9, "mean_absolute_difference_in_changes_between_members_as_percent_of_their_mean_size": 182.0}, "RPBE against r²SCAN+rVV10": {"on_each_member's_sign": {"agree": 3, "disagree": 0}, "on_each_pair's_order": {"agree": 1, "disagree": 0, "too_close_to_tell": 2}, "mean_difference": -0.0273, "mean_absolute_difference_as_percent_of_the_mean_size": 7.7, "mean_absolute_difference_in_changes_between_members_as_percent_of_their_mean_size": 72.0}}}, {"quantity": "Ehrlich–Schwoebel barrier, by a hop, in eV", "methods_and_checks": ["Plane-wave PAW in the DFT code. Sites and paths were searched on a learned potential that was corrected to each member's first method, and were converged in every semilocal one, while any hybrid's values are single points. The steps lie only four to six rows apart, and wider terraces weren't tried. That, the slab's thinness and its k-mesh can each move a small value by a large part of itself. An Ehrlich–Schwoebel barrier is the descent's saddle less that of the terrace's hop. Against 5 measured barriers along steps, r²SCAN+rVV10's median error is 35% (0.27 eV), and against 10 measured Ehrlich–Schwoebel barriers it is 0.15 eV (120% of their mean size), with 0.68 eV the worst. PBEsol's are 39% and 136%, and RPBE's 30% and 98%. Always guessing the median measured value would err by 18% and 0.05 eV (44%), so both miss our marks. It was noticed afterwards that one measured descent probably counts from a trap at the step's brink. Counted so, r²SCAN+rVV10's median error falls to 0.10 eV (85%), which still misses. Real steps have kinks, at which descent can be easier."], "members": [{"member": "a B step (with a triangular microfacet) of Cu(111)", "r²SCAN+rVV10": 0.581, "PBEsol": 0.619, "RPBE": 0.438}, {"member": "a close-packed step of Cu(100)", "r²SCAN+rVV10": 0.454, "PBEsol": 0.479, "RPBE": 0.331}, {"member": "an A step (with a square microfacet) of Cu(111)", "r²SCAN+rVV10": 0.649, "PBEsol": 0.707, "RPBE": 0.519}], "agreement": {"margin": 0.02, "all methods": {"on_each_member's_sign": {"agree": 3, "disagree": 0}, "on_each_pair's_order": {"agree": 3, "disagree": 0}}, "PBEsol against r²SCAN+rVV10": {"on_each_member's_sign": {"agree": 3, "disagree": 0}, "on_each_pair's_order": {"agree": 3, "disagree": 0}, "mean_difference": 0.0403, "mean_absolute_difference_as_percent_of_the_mean_size": 7.2, "mean_absolute_difference_in_changes_between_members_as_percent_of_their_mean_size": 16.9}, "RPBE against r²SCAN+rVV10": {"on_each_member's_sign": {"agree": 3, "disagree": 0}, "on_each_pair's_order": {"agree": 3, "disagree": 0}, "mean_difference": -0.132, "mean_absolute_difference_as_percent_of_the_mean_size": 23.5, "mean_absolute_difference_in_changes_between_members_as_percent_of_their_mean_size": 10.3}}}, {"quantity": "Ehrlich–Schwoebel barrier, by exchange, in eV", "methods_and_checks": ["Plane-wave PAW in the DFT code. Sites and paths were searched on a learned potential that was corrected to each member's first method, and were converged in every semilocal one, while any hybrid's values are single points. The steps lie only four to six rows apart, and wider terraces weren't tried. That, the slab's thinness and its k-mesh can each move a small value by a large part of itself. An Ehrlich–Schwoebel barrier is the descent's saddle less that of the terrace's hop. Against 5 measured barriers along steps, r²SCAN+rVV10's median error is 35% (0.27 eV), and against 10 measured Ehrlich–Schwoebel barriers it is 0.15 eV (120% of their mean size), with 0.68 eV the worst. PBEsol's are 39% and 136%, and RPBE's 30% and 98%. Always guessing the median measured value would err by 18% and 0.05 eV (44%), so both miss our marks. It was noticed afterwards that one measured descent probably counts from a trap at the step's brink. Counted so, r²SCAN+rVV10's median error falls to 0.10 eV (85%), which still misses. Real steps have kinks, at which descent can be easier."], "members": [{"member": "a B step (with a triangular microfacet) of Cu(111)", "r²SCAN+rVV10": 0.114, "PBEsol": 0.022, "RPBE": 0.048}, {"member": "a close-packed step of Cu(100)", "r²SCAN+rVV10": 0.037, "PBEsol": -0.195, "RPBE": -0.057}, {"member": "an A step (with a square microfacet) of Cu(111)", "r²SCAN+rVV10": 0.329, "PBEsol": 0.215, "RPBE": 0.231}], "agreement": {"margin": 0.02, "all methods": {"on_each_member's_sign": {"agree": 2, "disagree": 1}, "on_each_pair's_order": {"agree": 3, "disagree": 0}}, "PBEsol against r²SCAN+rVV10": {"on_each_member's_sign": {"agree": 2, "disagree": 1}, "on_each_pair's_order": {"agree": 3, "disagree": 0}, "mean_difference": -0.146, "mean_absolute_difference_as_percent_of_the_mean_size": 91.2, "mean_absolute_difference_in_changes_between_members_as_percent_of_their_mean_size": 47.9}, "RPBE against r²SCAN+rVV10": {"on_each_member's_sign": {"agree": 2, "disagree": 1}, "on_each_pair's_order": {"agree": 3, "disagree": 0}, "mean_difference": -0.086, "mean_absolute_difference_as_percent_of_the_mean_size": 53.8, "mean_absolute_difference_in_changes_between_members_as_percent_of_their_mean_size": 11.0}}}, {"quantity": "energy at the step's foot, from the terrace, in eV", "methods_and_checks": ["Plane-wave PAW in the DFT code. Sites and paths were searched on a learned potential that was corrected to each member's first method, and were converged in every semilocal one, while any hybrid's values are single points. The steps lie only four to six rows apart, and wider terraces weren't tried. That, the slab's thinness and its k-mesh can each move a small value by a large part of itself. It is negative where the step's foot binds the adatom more strongly than the terrace does. It wasn't checked against measurements."], "members": [{"member": "a B step (with a triangular microfacet) of Cu(111)", "r²SCAN+rVV10": -0.771, "PBEsol": -0.846, "RPBE": -0.632}, {"member": "a close-packed step of Cu(100)", "r²SCAN+rVV10": -0.521, "PBEsol": -0.525, "RPBE": -0.41}, {"member": "an A step (with a square microfacet) of Cu(111)", "r²SCAN+rVV10": -0.767, "PBEsol": -0.875, "RPBE": -0.643}], "agreement": {"margin": 0.02, "all methods": {"on_each_member's_sign": {"agree": 3, "disagree": 0}, "on_each_pair's_order": {"agree": 2, "disagree": 0, "too_close_to_tell": 1}}, "PBEsol against r²SCAN+rVV10": {"on_each_member's_sign": {"agree": 3, "disagree": 0}, "on_each_pair's_order": {"agree": 2, "disagree": 0, "too_close_to_tell": 1}, "mean_difference": -0.0623, "mean_absolute_difference_as_percent_of_the_mean_size": 9.1, "mean_absolute_difference_in_changes_between_members_as_percent_of_their_mean_size": 41.6}, "RPBE against r²SCAN+rVV10": {"on_each_member's_sign": {"agree": 3, "disagree": 0}, "on_each_pair's_order": {"agree": 2, "disagree": 0, "too_close_to_tell": 1}, "mean_difference": 0.125, "mean_absolute_difference_as_percent_of_the_mean_size": 18.2, "mean_absolute_difference_in_changes_between_members_as_percent_of_their_mean_size": 11.2}}}, {"quantity": "adsorption energy at the step's foot, in eV", "methods_and_checks": ["Plane-wave PAW in the DFT code. Sites and paths were searched on a learned potential that was corrected to each member's first method, and were converged in every semilocal one, while any hybrid's values are single points. The steps lie only four to six rows apart, and wider terraces weren't tried. That, the slab's thinness and its k-mesh can each move a small value by a large part of itself. An adsorption energy is from the clean slab and the free atom, and is negative where the atom binds. Against 26 measured adsorption energies of metal atoms, nearly all on metals, r²SCAN+rVV10's median error is 26% (0.53 eV; always guessing the measured median gives 15%), and it binds too strongly in 21. That misses our mark of 10%."], "members": [{"member": "a B step (with a triangular microfacet) of Cu(111)", "r²SCAN+rVV10": -3.899, "PBEsol": -4.181, "RPBE": -3.022}, {"member": "a close-packed step of Cu(100)", "r²SCAN+rVV10": -3.929, "PBEsol": -4.226, "RPBE": -3.034}, {"member": "an A step (with a square microfacet) of Cu(111)", "r²SCAN+rVV10": -3.911, "PBEsol": -4.219, "RPBE": -3.031}], "agreement": {"margin": 0.02, "all methods": {"on_each_member's_sign": {"agree": 3, "disagree": 0}, "on_each_pair's_order": {"agree": 0, "disagree": 0, "too_close_to_tell": 3}}, "PBEsol against r²SCAN+rVV10": {"on_each_member's_sign": {"agree": 3, "disagree": 0}, "on_each_pair's_order": {"agree": 1, "disagree": 0, "too_close_to_tell": 2}, "mean_difference": -0.296, "mean_absolute_difference_as_percent_of_the_mean_size": 7.6, "mean_absolute_difference_in_changes_between_members_as_percent_of_their_mean_size": null}, "RPBE against r²SCAN+rVV10": {"on_each_member's_sign": {"agree": 3, "disagree": 0}, "on_each_pair's_order": {"agree": 0, "disagree": 0, "too_close_to_tell": 3}, "mean_difference": 0.884, "mean_absolute_difference_as_percent_of_the_mean_size": 22.6, "mean_absolute_difference_in_changes_between_members_as_percent_of_their_mean_size": null}}}]}